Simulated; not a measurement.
{"formula": "YScMgRu", "space_group": "P4mm", "property": "optical response and colour of a metal", "method": {"name": "r²SCAN", "program": "dft", "known_error": "In our tests on 21 metals, its reflectance near 633 nm missed the measured one by 4 percentage points in the median, but by 19 to 28 in copper, TiN and AuAl₂, and in an earlier test by 38 in VN."}, "notes": ["The spectrum is that of independent particles, without local fields or spin–orbit coupling. The free electrons' damping isn't calculated, but taken as 0.1 eV. The transitions between bands are smeared by 0.1 eV, and their lifetimes, which would smooth peaks and dips, are left out.", "A reflectance is a flat surface's at normal incidence, and the colour is that of its mirror reflection in daylight. They and ε are means over polarisations. The film is free-standing and has that mean ε, and the sunlight is AM1.5G. The sphere is far smaller than the wavelength, and a value for a range is a mean over photon energy. The dip is the lowest clear local minimum from 390 to 750 nm, and its place is only rough.", "The lowest plasmon is taken as the first energy at which ε₁ rises through zero with an ε₂ under 2, or under 5 if that zero is sharp. The strongest peak of energy loss can lie far higher. Over 8 eV ε₁ often grazes zero, so the plasmon can be many eV wide, and another zero could have counted. Its energy hasn't been tested against measurement."], "values": {"unscreened_plasma_energy_of_free_electrons_eV": 3.5, "least_unscreened_plasma_energy_over_polarisations_eV": 3.06, "polarisation_of_plasmon_and_onset": "along c", "lowest_plasmon_eV": 11.47, "interband_onset_eV": null, "reflectance_percent": {"450 nm": 48, "550 nm": 56, "633 nm": 53, "650 nm": 53}, "permittivity_at_633_nm": {"ε1": 1.0, "ε2": 21}, "dip_in_reflectance": {"wavelength_nm": 660, "reflectance_percent": 53}, "interband_ε2": {"0.5 eV": 79, "0.75 eV": 27, "1 eV": 30, "1.25 eV": 26, "1.5 eV": 21, "2 eV": 21, "3 eV": 11, "5 eV": 6.9}, "colour_CIELAB": {"L*": 79, "a*": -2, "b*": 6, "C*": 7}, "sunlight_absorbed_by_an_opaque_piece_percent": 44, "daylight_through_a_10_nm_film_percent": 25, "width_of_hyperbolic_range_eV": 0.0, "absorption_of_a_small_sphere_in_water_um2_per_um3": {"400 to 700 nm": 19, "700 to 1350 nm": 6.0}, "mean_interband_ε2_from_800_to_2500_nm": 32}, "structure": {"cell": {"a": 3.345, "c": 7.916}, "sites": [["Y", "1a", 0, 0, 0], ["Sc", "1a", 0, 0, 0.398], ["Mg", "1b", 0.5, 0.5, 0.6789], ["Ru", "1b", 0.5, 0.5, 0.2206]], "relaxed_in": "r²SCAN", "starting_structure": "a calculated one from the Open Quantum Materials Database"}, "ground_state": {"method": "r²SCAN", "program": "dft", "energy_above_hull_meV_per_atom": 16, "magnetic_order": "none"}, "notes_on_the_results": {"notes": ["The free electrons' plasma energy is 3.50 eV (3.1 across c and 4.3 along c). The plasmon is given for light polarised along c, where the crystal conducts best. That polarisation's ε₁ first rises through zero at 1.54 eV, but with an ε₂ of 17 that is too damped to count as a plasmon. The lowest zero that is sharp, or has little loss, is the plasmon at 11.47 eV.", "Up to 8 eV, the mean ε₂ of the transitions between bands has local peaks of 89 at 0.4 eV and 13 at 4.1 eV. For light polarised along c, the ε₂ of the transitions between bands is already over 1 at 0.3 eV, the lowest energy that is looked at, so no onset is given. A clear window, in which it stays under 1 just above the plasmon, is looked for only where the plasmon lies under 5 eV.", "At 633 nm, depending on the polarisation, it reflects 54% across c and 51% along c, a contrast of 3 points.", "Between 0.5 and 5 eV, a small sphere of it in water absorbs with its most prominent peak at 3.20 eV, where its cross-section for each volume is 32 μm² per μm³ and ε is 0.46 + 7.6i for the polarisation that absorbs most. By 5 eV that cross-section has risen further, to 78. The sphere's plasmon needs ε₁ near −3.5 and a small ε₂.", "From 3.68 eV to 4.07 eV, ε₁ is negative for one polarisation and positive for another, and that is the widest of several such stretches. But to count as hyperbolic it has to be larger in size than ε₂ in both, and no such range is 0.05 eV wide. Within that stretch it comes nearest at 3.80 eV, where ε is −0.83 + 11i across c and 1.2 + 13i along c."]}, "run_times": {"this_property": ["r²SCAN single point with independent-particle optics (4 atoms, 648 k-points, 324-point k-mesh for the optics, 66 bands, k·p interpolation between the k-points): 24 s on 4 vCPUs (AMD EPYC)."]}}